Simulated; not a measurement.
{"molecule": "TiCp2", "what": "How bis(cyclopentadienyl)titanium ionises, takes up an electron and breaks into ions, in the gas", "formula": "C10H10Ti", "ligands": {"Cp": "cyclopentadienyl"}, "about": "Each species is calculated as one molecule in vacuum, in its lowest form found. Molecules are chosen to fill series, and some have never been made.", "series": ["The ions of MCp2, in the gas", "The ions of TiCpX, in the gas", "The ions of TiX2, in the gas", "The ions of TiCp₂₋ₙHₙ, in the gas", "The ions of TiCp2Meₙ, in the gas", "The ions of TiCp₂₋ₙMeₙ, in the gas", "The ions of TiCp₂₋ₙFₙ, in the gas", "The ions of TiCp2Clₙ, in the gas", "The ions of TiCp₂₋ₙClₙ, in the gas", "The ions of TiCp₂₋ₙBrₙ, in the gas", "The ions of TiCp₂₋ₙ(NH2)ₙ, in the gas", "The ions of TiCp₂₋ₙ(NMe2)ₙ, in the gas", "The ions of TiCp₂₋ₙ(OH)ₙ, in the gas", "The ions of TiCp₂₋ₙ(OMe)ₙ, in the gas", "Ions by the loss of Cp from MCp2, in the gas", "Ions by the loss of Cp from TiCpX, in the gas", "Ions by the loss of X from TiCpX, in the gas", "Ions by the loss of X from TiX2, in the gas", "Ions by the loss of Cp from TiCp2Meₙ, in the gas", "Ions by the loss of Cp from TiCp2Clₙ, in the gas"], "method": {"program": "PySCF 2.15.1, with density fitting. Our own code converges most of its orbitals, by direct minimisation, moves the atoms, and does some of its sums in a faster order.", "structures": "Relaxed in ωB97X-D3(BJ) and def2-TZVP (def2-SVP on C and H past 12 atoms), with core potentials beyond Kr, and with diffuse s and p functions for an anion. Differences of its forces gave the harmonic vibrations. Hirshfeld's charges and spins rest on spherical, spin-restricted Hartree–Fock atoms in their ground configurations, with fractional fillings.", "search": "A neutral's shapes, conformers and spins were searched with the learned potential OrbMol-v2, and then with DFT. Each ion was relaxed in its likely spins, first in def2-SVP, from the neutral's structure, from forms that the potential proposed and, with up to 8 atoms, from stretched and bent ones. It's the lowest form that any start reached, even if its bonds changed. Other isomers weren't searched for, and may lie lower.", "energies": "Differences of single points on those structures, with all electrons and scalar relativity (X2C), in x2c-TZVPPall with diffuse s, p and d functions (on H, x2c-TZVPall with a diffuse s). Each electronic state is the lowest found in ωB97X-D3(BJ), and the other methods start from it. Open shells are unrestricted, and so is a singlet where that was found to lower it. The main method is ωB97M-V, whose VV10 term is added after convergence, and B2GP-PLYP is a double hybrid. Each species has the spin that is lowest in ωB97M-V, unless all three other functionals put another lower. PBE0, and r²SCAN more so, tend to spread a hole or an extra electron too widely, which makes such ions too stable. An anion counts only if it holds its electron, in ωB97M-V and at its own structure, since the energy of one that doesn't depends on the basis.", "shared_terms": "Every method's value includes the same spin–orbit shift, from two-component X2C with Boettger's screening, in a split-valence basis, with 30% exact and 70% non-collinear Slater exchange, whose spin part is scaled where a transition metal's spin would otherwise change. In tests that scaling itself lowered a state by up to 0.14 eV (2% of an ionisation energy), and which states had it isn't recorded. The shift can also miss much of a degenerate level's lowering, which matters most in small radicals of heavy metals. Adiabatic values and thresholds are for 0 K, with the same unscaled zero-point energies. Vertical ones have none. An affinity is positive where the anion lies below the neutral.", "neutrals_whose_search_was_refined_in_PBE0-D3(BJ)_in_dft": ["TiCp2", "Cp"]}, "checks_against_measurements": ["On 24 measured vertical ionisation energies of transition metals' compounds (d⁰ and d¹⁰ halides and oxides, metallocenes and two carbonyls), ωB97M-V is off by a mean of 0.22 eV (2.3%), which passes the limit of 5% that was set beforehand, as do its trends. It had no case like this one, so this counts as unchecked.", "On 23 measured adiabatic ionisation energies of transition metals' compounds (small oxides, carbonyls, Cp compounds and three monofluorides), ωB97M-V is off by a mean of 0.22 eV (2.9%), which passes the limit of 5% that was set beforehand, as do its trends. It had no case like this one, so this counts as unchecked.", "On 16 measured thresholds of dissociative ionisation (of halomethanes, three hydrides and three carbonyls), ωB97M-V is off by a mean of 0.25 eV (2.1%), which passes the limit of 3% that was set beforehand, as do its trends. It had no case like this one, so this counts as unchecked.", "Vertical affinities and the other thresholds have no check of their own."], "check_of_the_search": "120 of these molecules, of up to 25 atoms, were drawn at random and calculated again from other starts, with twice the search. Of 63 main-group ones, 59 kept their ionisation energies and adiabatic affinity within 0.05 eV (about 0.5% of an ionisation energy), and in 1 a value changed by over 0.2 eV or only one search found the ion. Of 57 with a transition metal, 54 kept their ionisation energies and adiabatic affinity within 0.05 eV (about 0.5% of an ionisation energy), and in none a value changed by over 0.2 eV or only one search found the ion.", "check_in_a_second_code": "Psi4 1.11 repeated ωB97M-V's single points for 56 small molecules drawn at random, from its own first guess and with no search for the electronic state. Of 99 adiabatic ionisation energies and affinities, 88 agree within 0.02 eV (about 0.2% of an ionisation energy, or 1% of an affinity), and 9 differ by over 0.1 eV. In 8 of those Psi4's total energies are the higher, as they would be if it stopped in a higher state. The median difference is 0.3 meV. ", "doubts": ["Some of these results are doubtful; see the notes after them."], "ionisation": {"vertical_ionisation_energy": {"eV": {"ωB97M-V": 5.93, "PBE0-D3(BJ)": 5.88, "r²SCAN-D4": 5.9, "B2GP-PLYP-D3(BJ)": 5.78}, "agreement": "They agree on its sign, and span 0.15 eV (3% of ωB97M-V's).", "of_which_eV": {"spin–orbit": 0.0}}, "adiabatic_ionisation_energy": {"eV": {"ωB97M-V": 5.84, "PBE0-D3(BJ)": 5.75, "r²SCAN-D4": 5.73, "B2GP-PLYP-D3(BJ)": 5.68}, "agreement": "They agree on its sign, and span 0.16 eV (3% of ωB97M-V's).", "of_which_eV": {"zero-point": 0.07, "spin–orbit": 0.0}}, "the_ion's_relaxation_from_the_neutral's_structure_in_ωB97M-V_eV": -0.16, "the_orbital_that_is_emptied_in_ωB97M-V": {"percent_on": {"Ti 3d": 84, "Ti 4s": 10}, "rms_radius_Å": 1.3, "without_that_electron_it_is_a": "doublet"}}, "attachment": {"notes": ["At the neutral's structure, TiCp2⁻ isn't bound in these calculations, so no vertical affinity is given.", "The lowest form found of TiCp2⁻ doesn't hold its electron in ωB97M-V."]}, "breaking": {"a_threshold_is": "The least energy that an electron has to bring, for two parts at rest in their lowest forms. An ion can appear later than that, since no barrier or rate of breaking is calculated, and attachment happens only at the molecule's resonances, which aren't calculated either. A negative threshold means that the step gives out energy. To break a bond into neutrals or an ion pair, an electron usually has to excite the molecule first, which can take several eV more than the energy given. Only the breaks that are listed were calculated, and another, such as one within a ligand or the loss of H2 or HX, may need less.", "breaks": [{"parts": [{"species": "TiCp", "name": "(cyclopentadienyl)titanium", "spins": {"TiCp": "quartet", "TiCp⁺": "triplet", "TiCp⁻": "triplet"}, "in_ωB97M-V_eV": {"adiabatic ionisation energy": 5.41, "adiabatic electron affinity": 0.54}}, {"species": "Cp", "name": "cyclopentadienyl radical", "spins": {"Cp": "doublet", "Cp⁺": "triplet", "Cp⁻": "singlet"}, "in_ωB97M-V_eV": {"adiabatic ionisation energy": 8.32, "adiabatic electron affinity": 1.78}}], "thresholds": [{"bond dissociation energy at 0 K": "TiCp2 → TiCp + Cp", "eV": {"ωB97M-V": 4.87, "PBE0-D3(BJ)": 4.73, "r²SCAN-D4": 4.68, "B2GP-PLYP-D3(BJ)": 4.9}, "agreement": "They agree on its sign, and span 0.22 eV (5% of ωB97M-V's).", "of_which_eV": {"zero-point": -0.17, "spin–orbit": 0.0}}, {"dissociative ionisation": "e⁻ + TiCp2 → TiCp⁺ + Cp + 2 e⁻", "eV": {"ωB97M-V": 10.28, "PBE0-D3(BJ)": 10.23, "r²SCAN-D4": 10.21, "B2GP-PLYP-D3(BJ)": 10.42}, "agreement": "They agree on its sign, and span 0.21 eV (2% of ωB97M-V's).", "of_which_eV": {"zero-point": -0.16, "spin–orbit": 0.0}, "dissociation_energy_of_TiCp2⁺_into_these_in_ωB97M-V_eV": 4.45}, {"dissociative ionisation": "e⁻ + TiCp2 → TiCp + Cp⁺ + 2 e⁻", "eV": {"ωB97M-V": 13.19, "PBE0-D3(BJ)": 12.97, "r²SCAN-D4": 12.88, "B2GP-PLYP-D3(BJ)": 13.08}, "agreement": "They agree on its sign, and span 0.31 eV (2% of ωB97M-V's).", "of_which_eV": {"zero-point": -0.09, "spin–orbit": 0.0}, "dissociation_energy_of_TiCp2⁺_into_these_in_ωB97M-V_eV": 7.35}, {"dissociative attachment": "e⁻ + TiCp2 → TiCp⁻ + Cp", "eV": {"ωB97M-V": 4.33, "PBE0-D3(BJ)": 4.4, "r²SCAN-D4": 4.3, "B2GP-PLYP-D3(BJ)": 4.46}, "agreement": "They agree on its sign, and span 0.16 eV (4% of ωB97M-V's).", "of_which_eV": {"zero-point": -0.19, "spin–orbit": 0.0}}, {"dissociative attachment": "e⁻ + TiCp2 → TiCp + Cp⁻", "eV": {"ωB97M-V": 3.09, "PBE0-D3(BJ)": 3.0, "r²SCAN-D4": 2.99, "B2GP-PLYP-D3(BJ)": 3.06}, "agreement": "They agree on its sign, and span 0.10 eV (3% of ωB97M-V's).", "of_which_eV": {"zero-point": -0.17, "spin–orbit": 0.0}}, {"ion pair": "e⁻ + TiCp2 → TiCp⁺ + Cp⁻ + e⁻", "eV": {"ωB97M-V": 8.5, "PBE0-D3(BJ)": 8.5, "r²SCAN-D4": 8.52, "B2GP-PLYP-D3(BJ)": 8.58}, "agreement": "They agree on its sign, and span 0.08 eV (1% of ωB97M-V's).", "of_which_eV": {"zero-point": -0.15, "spin–orbit": 0.0}}]}], "notes": ["In ωB97M-V the lowest dissociative ionisation here is e⁻ + TiCp2 → TiCp⁺ + Cp + 2 e⁻, at 10.28 eV. It's the lowest in the other methods too.", "In ωB97M-V the lowest dissociative attachment here is e⁻ + TiCp2 → TiCp + Cp⁻, at 3.09 eV. It's the lowest in the other methods too."]}, "structures": [{"species": "TiCp2", "spin": "triplet", "⟨S²⟩_in_ωB97M-V": 2.0, "spins_relaxed": ["singlet", "triplet"], "electronic_energies_of_other_low_spins_over_this_one_eV": {"singlet": {"ωB97M-V": 0.27, "PBE0-D3(BJ)": 0.26, "r²SCAN-D4": 0.28, "B2GP-PLYP-D3(BJ)": 0.27, "note": "This is a mixture of spins (⟨S²⟩ is 0.91 in ωB97M-V), so the pure singlet's gap may differ much. It's probably about twice as large."}}, "in_ωB97X-D3(BJ)": {"parts": [{"part": "Ti", "count": 1, "Hirshfeld_charge_e": 0.22, "Hirshfeld_spin": 1.7}, {"part": "Cp", "count": 2, "distances_Å": {"Ti–C": [2.33, 2.344, 2.358, 2.382, 2.391]}, "Hirshfeld_charge_e": -0.11, "Hirshfeld_spin": 0.15}], "angles_degrees": {"Cp–Ti–Cp": [180]}, "zero_point_energy_eV": 4.584, "atoms_Å": "Ti 0.000 0.000 0.000; C 0.889 -1.486 -1.635; C 1.752 -1.473 -0.506; C 2.293 -0.161 -0.384; C 1.758 0.631 -1.440; C 0.894 -0.191 -2.209; H 0.320 -2.343 -1.997; H 1.977 -2.324 0.137; H 3.014 0.170 0.364; H 1.983 1.680 -1.633; H 0.323 0.123 -3.084; C -0.886 1.483 1.639; C -1.747 1.477 0.509; C -2.293 0.167 0.382; C -1.763 -0.630 1.436; C -0.897 0.186 2.209; H -0.314 2.337 2.004; H -1.970 2.331 -0.132; H -3.014 -0.159 -0.368; H -1.992 -1.679 1.626; H -0.329 -0.132 3.084"}}, {"species": "TiCp2⁺", "spin": "doublet", "⟨S²⟩_in_ωB97M-V": 0.76, "spins_relaxed": ["doublet", "quartet"], "starts_relaxed": {"by the learned potential": 24, "by DFT": 3}, "in_ωB97X-D3(BJ)": {"parts": [{"part": "Ti", "count": 1, "Hirshfeld_charge_e": 0.51, "Hirshfeld_spin": 0.91}, {"part": "Cp", "count": 2, "distances_Å": {"Ti–C": [2.261, 2.285, 2.308, 2.318, 2.332]}, "Hirshfeld_charge_e": 0.24, "Hirshfeld_spin": 0.04}], "angles_degrees": {"Cp–Ti–Cp": [147]}, "zero_point_energy_eV": 4.654, "atoms_Å": "Ti 0.000 0.000 0.000; C 0.234 -1.178 -1.999; C 1.292 -1.540 -1.134; C 2.058 -0.368 -0.862; C 1.479 0.716 -1.589; C 0.349 0.215 -2.281; H -0.536 -1.848 -2.383; H 1.478 -2.537 -0.731; H 2.954 -0.318 -0.239; H 1.841 1.745 -1.608; H -0.317 0.793 -2.923; C -1.384 1.548 1.003; C -1.984 1.204 -0.230; C -2.304 -0.185 -0.194; C -1.900 -0.701 1.061; C -1.313 0.369 1.802; H -1.022 2.539 1.286; H -2.171 1.883 -1.062; H -2.782 -0.750 -0.995; H -2.018 -1.731 1.401; H -0.918 0.306 2.818"}}], "notes_on_the_results": {"doubts": ["The doublet of TiCp lies too close to its quartet to be sure of its spin.", "The methods disagree on the spin of TiCp⁻: the quintet is lower in PBE0-D3(BJ) and r²SCAN-D4, by up to 0.15 eV. The relaxed TiCp⁻ is taken as the triplet in every method.", "In r²SCAN-D4, TiCp⁻ slid away from the electronic state that it started in."]}, "run_times": ["ωB97X-D3(BJ) relaxations of a neutral species, with its vibrations, and its single points in four functionals and with spin–orbit coupling, and its ions at that structure, its Hartree–Fock orbitals and its dipole in small fields, in PySCF (21 atoms): 1,935 s on 16 vCPUs (AMD EPYC).", "search over the ions' shapes, conformers and spins, with the learned potential OrbMol-v2, 3 runs (10 to 21 atoms): 28 to 128 s each on 4 vCPUs (AMD EPYC, Intel Xeon).", "ωB97X-D3(BJ) relaxations of a cation, with its vibrations, and its single points in four functionals and with spin–orbit coupling, in PySCF (21 atoms): 1,848 s on 16 vCPUs (AMD EPYC).", "ωB97X-D3(BJ) relaxations of an anion, in PySCF (21 atoms): 2,663 s on 16 vCPUs (Intel Xeon).", "search over shapes, conformers and spins, with the learned potential OrbMol-v2 (11 atoms): 21 s on 4 vCPUs (Intel Xeon).", "ωB97X-D3(BJ) relaxations of a neutral species, with its vibrations, and its single points in four functionals and with spin–orbit coupling, and its ions at that structure, its Hartree–Fock orbitals and its dipole in small fields, in PySCF (11 atoms): 1,520 s on 8 vCPUs (AMD EPYC).", "ωB97X-D3(BJ) relaxations of a cation, with its vibrations, and its single points in four functionals and with spin–orbit coupling, in PySCF (11 atoms): 994 s on 8 vCPUs (AMD EPYC).", "ωB97X-D3(BJ) relaxations of an anion, with its vibrations, and its single points in four functionals and with spin–orbit coupling, in PySCF (11 atoms): 2,276 s on 8 vCPUs (Intel Xeon).", "ωB97X-D3(BJ) relaxations of a neutral species, with its vibrations, and its single points in four functionals and with spin–orbit coupling, and its ions at that structure, its Hartree–Fock orbitals and its dipole in small fields, in PySCF (10 atoms): 519 s on 4 vCPUs (AMD EPYC).", "ωB97X-D3(BJ) relaxations of a cation, with its vibrations, and its single points in four functionals and with spin–orbit coupling, in PySCF (10 atoms): 537 s on 4 vCPUs (AMD EPYC).", "ωB97X-D3(BJ) relaxations of an anion, with its vibrations, and its single points in four functionals and with spin–orbit coupling, in PySCF (10 atoms): 441 s on 4 vCPUs (AMD EPYC)."]}